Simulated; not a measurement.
{"formula": "Cs2SnP2Se6", "space_group": "P2_1/c", "property": "relaxed structure and ground state", "method": {"name": "optB86b-vdW", "program": "VASP 6.6.1", "in_general": "The crystal is relaxed with density functional theory in VASP, a plane-wave PAW code, using optB86b-vdW, a nonlocal van der Waals functional, with spin. DFT starts from a learned potential's guess (PET-MAD or PET-OMat) where that lies near the starting structure, and from the starting structure too where the guess goes far. A few collinear magnetic orders are tried wherever a moment survives, and the relaxation keeps the starting symmetry unless such an order lowers it. All this is at 0 K, for perfectly ordered crystals, without zero-point energy, spin–orbit coupling or a Hubbard U. VASP gives the energies, forces and stresses, and our own optimiser moves the atoms and the cell, with the stress corrected for the finite cutoff."}, "structure": {"cell": {"a": 10.149, "b": 13.049, "c": 10.843, "beta": 94.14}, "sites": [["Cs", "4e", 0.1172, 0.1666, 0.1004], ["Cs", "4e", 0.3483, 0.6564, 0.8478], ["Sn", "4e", 0.2738, 0.016, 0.7329], ["P", "4e", 0.0263, 0.0398, 0.4113], ["P", "4e", 0.4722, 0.5803, 0.4682], ["Se", "4e", 0.0081, 0.5803, 0.7645], ["Se", "4e", 0.1296, 0.6587, 0.1203], ["Se", "4e", 0.2235, 0.1058, 0.442], ["Se", "4e", 0.2517, 0.5784, 0.4679], ["Se", "4e", 0.433, 0.191, 0.9033], ["Se", "4e", 0.4636, 0.0951, 0.2209]], "relaxed_in": "optB86b-vdW", "starting_structure": "a measured one from the Crystallography Open Database", "before_relaxation": {"space_group": "P2_1/c", "cell": {"a": 10.23, "b": 12.99, "c": 10.95, "beta": 94.53}, "sites": [["Cs", "4e", 0.114, 0.1658, 0.0978], ["Cs", "4e", 0.3426, 0.6563, 0.8407], ["Sn", "4e", 0.2774, 0.0184, 0.7303], ["P", "4e", 0.022, 0.0396, 0.4123], ["P", "4e", 0.4707, 0.5792, 0.4663], ["Se", "4e", 0.0004, 0.5792, 0.7695], ["Se", "4e", 0.1366, 0.6526, 0.1178], ["Se", "4e", 0.2126, 0.1068, 0.4346], ["Se", "4e", 0.2551, 0.5718, 0.4591], ["Se", "4e", 0.4426, 0.1911, 0.9076], ["Se", "4e", 0.4643, 0.094, 0.217]]}}, "values": {"volume_Å3_per_atom": 32.55, "density_g_per_cm3": 4.27, "formation_energy_eV_per_atom": -0.616, "band_gap_eV": 1.6, "least_direct_gap_eV": 1.63, "magnetic_order": "none"}, "measured": ["Measured at 293 K: a = 10.230 Å, b = 12.990 Å, c = 10.950 Å and β = 94.53° (Haynes et al., Journal of the American Chemical Society, 2017; COD 4131436). The relaxed volume is 1.3% smaller. In the measured cell, the relaxed fractional coordinates put every atom within 0.14 Å of its measured place."], "notes_on_the_results": {"notes": ["Relaxed Cs₂SnP₂Se₆: space group P2_1/c, 44 atoms in the primitive cell, 32.55 Å³ per atom, 4.27 g/cm³", "Neighbours: Cs1 has 11 Se at 3.63 to 4.22 Å [1 more Se at 4.80 Å]. Cs2 has 10 Se at 3.64 to 4.29 Å and 2 P at 3.85 and 4.25 Å [1 more P at 4.50 Å]. Sn has 6 Se at 2.85 to 3.37 Å [SnSe₆ octahedron, uneven bonds, angles 77 to 113°]. P1 has 3 Se (1 at 2.18 and 2 at 2.23 Å) and 1 P at 2.28 Å. P2 has 3 Se (1 at 2.18, 1 at 2.21 and 1 at 2.24 Å), 1 P at 2.26 Å and 1 Cs at 3.85 Å. Se1, Se2 and Se4 have 1 P at 2.23 to 2.24 Å, 1 Sn at 2.85 to 2.98 Å (P–Se–Sn 80 to 82°) and 4 Cs at 3.64 to 4.29 Å. Se3, Se5 and Se6 have 1 P at 2.18 to 2.21 Å, 1 Sn at 3.04 to 3.37 Å and 3 Cs at 3.63 to 3.99 Å. The shortest Sn–P distance is 3.38 Å.", "Formation energy: −0.616 eV per atom, from bcc Cs (space group Im-3m), white Sn (space group I4_1/amd; optB86b-vdW puts this form 23 meV per atom lower than grey Sn), black P (space group Cmce; measured enthalpies usually start from red P or else from white P, which lies higher) and trigonal Se (space group P3_121).", "Magnetism: no moments survive from a start with parallel spins.", "Band gap (optB86b-vdW): 1.60 eV, indirect, from a point near k = (0.33, 0, −0.28) to Γ. At their nearest, the two edges' k-points lie 0.25 Å⁻¹ apart. The least direct gap is 1.63 eV, at Γ. Here k is in the reciprocal axes of the conventional cell."]}, "run_times": {"this_calculation": ["The learned potential PET-MAD, first guess at the structure, which DFT may not use (44 atoms): 12 s on 4 vCPUs (AMD EPYC).", "VASP, optB86b-vdW single point, 2 runs (44 atoms): 6.4 min (4 k-points, spin-polarised, light settings) and 10 min (16 k-points) on 32 vCPUs (AMD EPYC).", "The learned potential PET-OMat, finite-difference Hessian to precondition DFT's relaxation (44 atoms): 18 s on 4 vCPUs (AMD EPYC).", "VASP, optB86b-vdW relaxation (44 atoms, 4 k-points, 5 steps): 16 min on 32 vCPUs (Intel Xeon).", "VASP, optB86b-vdW single point with band energies (44 atoms, 8 k-points, bands at 60 k-points): 52 min on 32 vCPUs (AMD EPYC).", "Together these used 45 vCPU-hours."]}}